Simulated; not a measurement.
{"formula": "Mg3V2O8", "space_group": "Cmce", "property": "refractive index and optical absorption", "method": {"name": "r²SCAN by independent particles, moved to HSE06's gap, without excitons, local fields, phonons or spin–orbit coupling", "program": "dft", "known_error": "In our tests on 54 crystals with direct gaps over 1.2 eV, it missed the refractive index measured below the gap by 3% on average, while Abbe numbers were about a quarter too high, and absorption near the edge was often only half the measured."}, "notes": ["The onsets share the error of HSE06's gap. In our tests on 35 oxides of early transition metals to which it gave over 4 eV, HSE06's gap was always wider than the measured one, mostly an edge of absorption, by 1.0 eV on average.", "Coordinates of k are in the reciprocal axes of the conventional cell.", "The remaining notes are on the crystal's structure and ground state.", "In our tests on thirteen oxides of pentavalent V, the gap in r²SCAN was from 13% narrower than the measured one to 30% wider, and more often wider."], "caution": "The crystal's structure or ground state is in some doubt; see the notes after the results.", "values": {"refractive_index_at_long_wavelengths": 1.98, "electronic_permittivity": 3.93, "refractive_index_at_589_nm": 2.03, "refractive_index_at_589_nm_by_polarisation": {"along a": 2.06, "along b": 2.01, "along c": 2.03}, "birefringence_at_long_wavelengths": 0.046, "birefringence_at_589_nm": 0.049, "abbe_number": 27, "onset_of_direct_absorption_at_1_per_μm_eV": 5.05, "onset_above_band_gap_eV": 0.09, "onset_of_direct_absorption_at_10_per_μm_eV": 5.21, "direct_absorption_at_589_nm_per_μm": 0, "efficiency_of_an_ideal_solar_cell_0.5_μm_thick_by_direct_absorption_percent": 0.0}, "structure": {"cell": {"a": 6.031, "b": 11.438, "c": 8.29}, "sites": [["Mg", "4a", 0, 0, 0], ["Mg", "8e", 0.25, 0.1357, 0.25], ["V", "8f", 0, 0.1203, 0.6198], ["O", "8f", 0, 0.0025, 0.2459], ["O", "8f", 0, 0.2481, 0.7264], ["O", "16g", 0.2286, 0.1176, 0.5011]], "relaxed_in": "r²SCAN", "starting_structure": "a calculated one from the Materials Project"}, "ground_state": {"method": "r²SCAN", "program": "dft", "energy_above_hull_meV_per_atom": 0, "magnetic_order": "none"}, "notes_on_the_results": {"notes": ["Every transition is moved up by 1.25 eV, which makes the least direct gap 4.98 eV, as in HSE06. That is also its band gap, to within 0.02 eV.", "The transition across r²SCAN's least direct gap, at the zone-boundary point k = (0, 1, 0), is forbidden or nearly so: its Kane energy 2|p|²/m is under 0.01 eV. The first transition at that point whose mean Kane energy is 1 eV or more lies 1.21 eV higher.", "Some polarisation reaches 1 per μm at 5.02 eV, and at 5.15 eV all of them do, a spread of 0.12 eV. By axis, it is first reached at 5.15 eV along a, 5.02 eV along b and 5.09 eV along c.", "Up to 12 eV, the mean ε₂, smoothed, has peaks of 5.2 at 5.5 eV, 5.5 at 7.4 eV and 6.2 at 8.8 eV.", "The remaining notes are on the crystal's structure and ground state.", "Learned potentials relaxed some other structures of this formula and put them higher, and DFT didn't calculate them, so one may still be lower."]}, "run_times": {"this_property": ["HSE06 single point with band energies (26 atoms, 3×3×3 k-mesh, bands at 2 k-points): 51 s on 16 vCPUs (AMD EPYC).", "r²SCAN single point with independent-particle optics, 2 runs (26 atoms, 72 k-points): 17 s (1 k-point for the optics, 62 empty bands) and 4.7 min (87 empty bands) on 4 vCPUs (AMD EPYC).", "Together these used 34 vCPU-minutes."]}}